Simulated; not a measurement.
{"formula": "BaTiO3", "space_group": "P4mm", "property": "point defect", "of": {"defect": "Fe on Ti's site"}, "method": {"name": "DD-RSH-CAM supercell at one k-point, with the atoms relaxed from where r²SCAN left them after a search in PBEsol, and corrected for its size, with r²SCAN's changes of energy in a larger supercell of 130 atoms", "program": "VASP 6.6.1, with our DFT code for the band gap and the permittivities, and pydefect 0.10.1 for the correction", "known_error": "Only four levels of V to Ni in semiconductors were checked, which were 0.5 eV from measured ones on average and up to 1.2; those tests had no larger supercell and no relaxation in the hybrid. This method failed a later check on 3d metals on a host atom's site, though it would have passed without the cases in Ge. It missed 4 of 13 measured levels, and we allowed at most a fifth. With each missed one put at a band edge, it was off by 27% of the gap on average, and a guess of mid-gap by 28%. That leaves out 32 more, which it hadn't settled or hadn't been run for. Of the 8 in hosts other than Ge it missed 1, and was off by 19%, against that guess's 23%."}, "notes": ["Charges from +2 to −4 were calculated, in a supercell of 60 atoms whose images lie 9.8 Å apart. There, at one mean-value k-point, away from Γ, VASP relaxed 40 defect structures with PBEsol, and then, with r²SCAN, the best at each charge that the defect held. A relaxation stops, often at its first step in the second functional, once it is predicted to gain under 4 meV more in the first or 8 meV in the second, and that gain is counted. One that runs out of steps may have up to 50 meV left. The size correction (after Kumagai and Oba) uses a static permittivity taken as 21 to over 200 by axis. In our DFT code's perturbation theory with r²SCAN a polar vibration is imaginary, at 129i cm⁻¹, so the crystal has no static permittivity of its own, and that vibration is taken as real and very soft.", "The remaining notes are on the crystal's structure and ground state.", "The gap in r²SCAN is typically 20 to 30% too narrow, by our tests."], "caution": "Some of these results are doubtful; see the notes after them.", "values": {"stable_charges": null, "transition_levels": null}, "structure": {"cell": {"a": 3.972, "c": 4.113}, "sites": [["Ba", "1a", 0, 0, 0], ["Ti", "1b", 0.5, 0.5, 0.4819], ["O", "1b", 0.5, 0.5, 0.0391], ["O", "2c", 0.5, 0, 0.5222]], "relaxed_in": "r²SCAN", "starting_structure": "a measured one from the Crystallography Open Database"}, "ground_state": {"method": "r²SCAN", "program": "our DFT code", "energy_above_hull_meV_per_atom": 0, "magnetic_order": "none"}, "notes_on_the_results": {"notes": ["By its imaginary polar vibration the perfect crystal would distort at 0 K, and these numbers are for the undistorted form.", "VASP then relaxed the perfect cell and five of the defect's structures in DD-RSH-CAM, on the same lattice. The perfect cell's atoms moved by up to 0.03 Å, which gained 0.13 eV, and the defect's structures were given the same moves beforehand. The valence-band top is the perfect cell's highest level, moved by r²SCAN's step from its k-point to the true top. The gap of 4.34 eV is DD-RSH-CAM's by our DFT code on r²SCAN's structure, plus the 0.06 eV by which relaxing widened it at the cell's k-point. DD-RSH-CAM's share of exact exchange falls from 100% at short range to 18% at long range, which is the inverse of the crystal's electronic permittivity, and is half way between at 0.3 Å. Where a band edge is made of d levels whose shell isn't full, DD-RSH-CAM's gap can be far too wide: by 1 to 3 eV in the monoxides from MnO to NiO (Liu et al., 2020, J. Phys.: Condens. Matter 32, 015502). In our tests it is 0.7 eV too wide in TiO₂, whose shell is empty, and in LiCoO₂, whose cobalt has no moment, it is 6.5 eV where HSE06 gives 4.2.", "With r²SCAN, VASP also relaxed the states that are stable or nearly so in a larger supercell, of 130 atoms whose images lie 12.6 Å apart, and corrected them likewise. That changed their energies by +0.11 eV at +2, +0.07 eV at +1, 0.00 eV at 0, +0.04 eV at −1 and +0.13 eV at −2. DD-RSH-CAM wasn't run in that cell, and its energies at those charges are given the same changes.", "Its levels in DD-RSH-CAM aren't settled, since not every run finished soundly.", "Counting from the valence-band top, the study from r²SCAN's energies, in HSE06's gap of 3.3 eV, has (+2/+1) at 0.62 eV; (+1/−1) at 1.13 eV; (−1/−2) at 2.76 eV. That puts (+2/+1) 2.70 eV, (+1/−1) 2.18 eV and (−1/−2) 0.55 eV below HSE06's conduction-band bottom. Not all of that study's levels are settled.", "These further numbers aren't settled. By DD-RSH-CAM's own states, at −1 and −2, (−1/−2) lies 1.17 eV below the conduction-band bottom.", "Another form of this crystal is 2 meV per atom lower, so this one may be unstable to a distortion that this supercell can't hold.", "The functionals r²SCAN and HSE06 agree that this defect can turn positive (a donor level) or negative (an acceptor level), but not on its charges: in r²SCAN it is stable at a charge of +1, −1 and −2; in HSE06 at +2, +1, −1 and −2. A level counts here however deep it is, and needn't dope the crystal. In r²SCAN a state at a disputed charge isn't counted, so that difference may not be real. Further charges may be stable in r²SCAN. The defect has no settled list of charges in DD-RSH-CAM. Of the levels that can be compared, (+1/−1) differs most: r²SCAN and HSE06 put it 34% and 14% of the way up their gaps, and differ by 20% of the gap. Levels that aren't settled in DD-RSH-CAM are left out of this comparison, and the functionals may differ more on those. These results aren't independent: each hybrid starts from r²SCAN's structures and spins and tries no other charge, and r²SCAN takes HSE06's band edges."]}, "run_times": {"this_property": ["Our DFT code, r²SCAN DFPT permittivity and Born charges with their ground state (5 atoms, 250 k-points, further k-points of its own for the field's response): 17 s on 4 vCPUs (Intel Xeon).", "Our DFT code, RPA@r²SCAN dielectric matrix at one q-point with its ground state (5 atoms, 8 k-points, 582 empty bands, 150 eV screening cutoff): 5 s on 4 vCPUs (AMD EPYC).", "Our DFT code, DD-RSH-CAM single point (5 atoms, 128 k-points): 12 s on 16 vCPUs (AMD EPYC).", "Our DFT code, r²SCAN single point (5 atoms, 128 k-points): 5 s on 4 vCPUs (AMD EPYC).", "Our DFT code, HSE06 single point (5 atoms, 128 k-points): 11 s on 16 vCPUs (AMD EPYC).", "Our DFT code, r²SCAN single point with band energies (5 atoms, 250 k-points, bands at 4 k-points): 5 s on 4 vCPUs (AMD EPYC).", "Our DFT code, r²SCAN DFPT Γ-point phonons, permittivity and Born charges with their ground state (5 atoms, 250 k-points, further k-points of its own for the field's response): 31 s on 4 vCPUs (Intel Xeon).", "pydefect, finite-size charge corrections, 45 runs: 2 to 5 s each on 4 vCPUs, summing to 1.9 min.", "Its runs, timed or not, include those on the perfect crystal, and the semilocal search for the defect's structures."]}}